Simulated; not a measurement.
{"formula": "HfFe6Sn6", "space_group": "P6/mmm", "property": "magnetocrystalline anisotropy and orbital moments", "method": {"name": "r²SCAN with spin–orbit coupling, in the projected form, by second variation, summed by tetrahedra, without the spins' canting", "program": "dft", "known_error": "On 20 ferromagnetic metals in our tests, given their measured structures and orders, it had the measured easy direction for 16 and the anisotropy constant within a factor of two for 10, but another order can reverse its sign. r²SCAN has no unique form for spins that can tilt. On 60 random magnets with small cells, in the DFT code but with smearing, older PAW data and coarser k-meshes, the spin–orbit part in its multicollinear form, which we trust less, differed from the projected form's by a median of 21%, and had the other sign for 6."}, "notes": ["With so heavy an element, second variation can be a third off a self-consistent result.", "The anisotropy is for 0 K, and includes the dipolar energy. We haven't tested the orbital moments against measurements.", "The remaining notes are on the crystal's structure and ground state.", "r²SCAN puts the magnetic metals Cr, Fe and Co too low in energy beside many of their compounds, so one that has been made can seem unstable, most of all where that element is among its competing phases. r²SCAN puts grey tin, the reference for Sn, about 0.1 eV per atom too far below white tin, the metal (against the real difference in Mehl et al., arXiv:2010.07168). So a metal's formation energy can be about 0.1 eV too high for each Sn atom, as our fit to measured intermetallics also finds, with a wide scatter. That changes its energy above the hull only where elemental Sn is a competing phase.", "r²SCAN can give a metal moments that are too large, or that the real one lacks, and can choose the wrong order."], "structure": {"cell": {"a": 5.35, "c": 8.935}, "sites": [["Hf", "1a", 0, 0, 0], ["Fe", "6i", 0.5, 0, 0.2476], ["Sn", "2c", "1/3", "2/3", 0], ["Sn", "2d", "1/3", "2/3", 0.5], ["Sn", "2e", 0, 0, 0.3268]], "relaxed_in": "r²SCAN", "starting_structure": "a guess, made by putting other elements into another crystal's structure, and relaxing or resizing it with learned potentials"}, "values": {"anisotropy_constant_MJ_per_m3": -3.16, "anisotropy_energy_meV_per_magnetic_atom": -0.73, "easy_plane_at_right_angles_to": "c", "direction_is_clear_of_the_k_point_error": true, "orbital_moments_μB": {"spins along c": {"Fe": 0.08}, "spins along a": {"Fe": 0.086}}}, "ground_state": {"method": "r²SCAN", "program": "dft", "energy_above_hull_meV_per_atom": 65, "magnetic_order": "antiferromagnetic"}, "notes_on_the_results": {"notes": ["In the calculated order, spins are parallel out to 2.68 Å, and opposed in all of the Fe–Fe pairs at 4.42 Å and in all at 4.51 Å. The real crystal's pattern can be another.", "Spin–orbit coupling is added to the collinear state by second variation. In r²SCAN the spin moments within atomic spheres are Fe ±2.71 μB.", "The spins lie in the plane at right angles to c. Along c they cost 0.73 meV per magnetic atom more, so K = −3.16 MJ/m³, to within about 0.05 from the k-points and how they are summed.", "In meV per magnetic atom, the energy along a less that along c is made of −0.60 from spin–orbit coupling in second variation with smearing, −0.01 from removing the smearing and −0.11 from the dipolar fields between the atoms (without a sample's shape). Half the change in each element's spin–orbit energy is Hf −0.19, Fe +0.04, Sn −0.44. That splits what two elements cause together equally between them, and would add up to the first part if second order were exact.", "Orbital moments are means over a site's atoms, projected on orthogonalised (Löwdin) atomic orbitals, in second variation, and positive where parallel to the atom's spin.", "The dipolar part is summed over the spin density of the run without spin–orbit coupling. It leaves out each atom's field on itself, taking an atom to be all the points that lie nearest to it.", "In its projected form, r²SCAN sees the spin density only along the direction that is being tested, so a tilt of the spins away from that direction has no exchange field. Symmetry lets the spins cant when they lie along some of these directions. The projected form leaves out the energy of that canting, which can exceed the whole anisotropy, and reverse its sign.", "The finest k-mesh has 1,960 points. The directions' energies are summed on it by tetrahedra, which have no smearing but converge more slowly with the k-mesh. The density, the spin and orbital moments and the elements' shares have a Gaussian smearing of 0.1 eV. The PAW data and the cutoff, of 561 eV, are the defaults of the DFT code."]}, "run_times": {"this_property": ["r²SCAN single point (13 atoms, 245 k-points, spin-polarised): 61 s on 4 vCPUs (Intel Xeon).", "NumPy and SciPy, dipolar sum over the spin density: 13 s on 4 vCPUs (Intel Xeon).", "r²SCAN single point with force-theorem magnetic anisotropy, continued from the converged state (13 atoms, 245 k-points, 1,960-point k-mesh for the non-self-consistent bands, spin-polarised): 8.9 min on 4 vCPUs (Intel Xeon).", "Together these used 41 vCPU-minutes."]}}